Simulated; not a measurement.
{"formula": "Sr2PdPt2", "space_group": "C2/c", "property": "Bader charges", "method": {"name": "r²SCAN, with Bader's analysis of the density", "program": "our DFT code", "known_error": "In our tests on over 100 crystals, our DFT code's and VASP's mean charges of an element differed by 0.01 e in the median, and by about 0.3 e at most, in perchlorates, where our DFT code's match a calculation with all the electrons."}, "notes": ["A Bader charge is not an oxidation state: in a salt it's usually smaller, and in an alloy it also counts how the atoms share the space.", "Our own script averages the atoms' charges, and gives any maximum of the density on a bond between two like atoms of a non-metal or metalloid to those atoms.", "Electrons between the atoms, as in an electride, count as an atom's unless the density has a maximum there.", "The values leave out spin–orbit coupling."], "values": {"mean_charges_e": {"Sr": 1.36, "Pd": -0.62, "Pt": -1.05}, "mean_basin_volumes_Å3": {"Sr": 18.5, "Pd": 24.9, "Pt": 26.9}}, "structure": {"cell": {"a": 9.616, "b": 5.745, "c": 8.606, "beta": 103.23}, "sites": [["Sr", "8f", 0.1516, 0.1361, 0.1546], ["Pd", "4e", 0, 0.6398, 0.25], ["Pt", "8f", 0.1298, 0.368, 0.5046]], "relaxed_in": "r²SCAN", "starting_structure": "a calculated one from the Alexandria database"}, "ground_state": {"method": "r²SCAN", "program": "our DFT code", "energy_above_hull_meV_per_atom": 56, "magnetic_order": "none"}, "notes_on_the_results": {"notes": ["The remaining notes are on the crystal's structure and ground state.", "Another structure of this formula, one from Alexandria in space group Immm, lies 41 meV per atom below the crystal."]}, "run_times": {"this_property": ["Our DFT code, r²SCAN single point with Bader charges (10 atoms, 405 k-points): 15 s on 16 vCPUs (AMD EPYC)."]}}